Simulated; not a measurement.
{"formula": "Cs2Rb5Au3O2", "space_group": "I4/mmm", "property": "band gap", "method": {"name": "HSE06, without phonons or spin–orbit coupling, but for the values that name the coupling", "program": "dft", "known_error": "In our tests on 150 semiconductors to which it gave 1 to 4 eV, HSE06 missed the measured gap by 0.3 eV on average, and was up to about 1 eV too narrow in ionic ones."}, "notes": ["The change that spin–orbit coupling makes to the gap is from HSE06 made self-consistent with it.", "In our tests on 16 gaps under 4 eV, HSE06 with the coupling was 0.2 eV narrower than measured on average, and it can be 1 eV narrower in an ionic crystal.", "Coordinates of k are in the reciprocal axes of the conventional cell."], "values": {"band_gap_eV": 1.32, "gap_type": "indirect", "valence_top_at": "Γ", "conduction_bottom_at": "zone-boundary point k = (0.5, 0, 0.5)", "least_direct_gap_eV": 1.4, "least_direct_gap_at": "zone-boundary point k = (0.5, 0, 0.5)", "band_gap_with_spin_orbit_eV": 1.27, "least_direct_gap_with_spin_orbit_eV": 1.36}, "structure": {"cell": {"a": 5.532, "c": 28.686}, "sites": [["Cs", "4e", 0, 0, 0.1918], ["Rb", "2a", 0, 0, 0], ["Rb", "8g", 0, 0.5, 0.094], ["Au", "2b", 0, 0, 0.5], ["Au", "4e", 0, 0, 0.3235], ["O", "4e", 0, 0, 0.0972]], "relaxed_in": "r²SCAN", "starting_structure": "a calculated one from the Alexandria database"}, "ground_state": {"method": "r²SCAN", "program": "dft", "energy_above_hull_meV_per_atom": 12, "band_gap_eV": 0.58, "band_gap_with_spin_orbit_eV": 0.53, "magnetic_order": "none"}, "run_times": {"this_property": ["HSE06 single point with band energies, 2 runs (12 atoms): 12 s (9 k-points, bands at 1 k-point) and 19 s (49 k-points, bands at 4 k-points) on 16 vCPUs.", "HSE06+SOC single point with band energies (12 atoms, 9 k-points, bands at 1 k-point): 43 s on 16 vCPUs (Intel Xeon).", "Together these used 20 vCPU-minutes."]}}